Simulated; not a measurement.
{"formula": "Pd3Cu2Zn", "space_group": "P4/mmm", "property": "optical response and colour of a metal", "method": {"name": "r²SCAN", "program": "dft", "known_error": "In our tests on 21 metals, its reflectance near 633 nm missed the measured one by 4 percentage points in the median, but by 19 to 28 in copper, TiN and AuAl₂, and in an earlier test by 38 in VN."}, "notes": ["The spectrum is that of independent particles, without local fields or spin–orbit coupling. The free electrons' damping isn't calculated, but taken as 0.1 eV. The transitions between bands are smeared by 0.1 eV, and their lifetimes, which would smooth peaks and dips, are left out.", "A reflectance is a flat surface's at normal incidence, and the colour is that of its mirror reflection in daylight. They and ε are means over polarisations. The film is free-standing and has that mean ε, and the sunlight is AM1.5G. The sphere is far smaller than the wavelength, and a value for a range is a mean over photon energy.", "r²SCAN puts the filled d bands of Cu too high, so any transitions from them begin too low, in a true metal by some tenths of an eV.", "The lowest plasmon is taken as the first energy at which ε₁ rises through zero with an ε₂ under 2, or under 5 if that zero is sharp."], "values": {"unscreened_plasma_energy_of_free_electrons_eV": 5.83, "least_unscreened_plasma_energy_over_polarisations_eV": 5.75, "polarisation_of_plasmon_and_onset": "none, as they are those of the mean ε", "lowest_plasmon_eV": null, "interband_onset_eV": null, "reflectance_percent": {"450 nm": 54, "550 nm": 61, "633 nm": 64, "650 nm": 64}, "permittivity_at_633_nm": {"ε1": -9.1, "ε2": 19}, "interband_ε2": {"0.5 eV": 11, "0.75 eV": 18, "1 eV": 30, "1.25 eV": 35, "1.5 eV": 29, "2 eV": 18, "3 eV": 9.6, "5 eV": 5.3}, "plasmonic_quality_−ε1/ε2_at_633_nm": 0.48, "colour_CIELAB": {"L*": 83, "a*": 0, "b*": 6, "C*": 6}, "sunlight_absorbed_by_an_opaque_piece_percent": 36, "daylight_through_a_10_nm_film_percent": 26, "width_of_hyperbolic_range_eV": 0.0, "absorption_of_a_small_sphere_in_water_um2_per_um3": {"400 to 700 nm": 20, "700 to 1350 nm": 4.5}, "mean_interband_ε2_from_800_to_2500_nm": 26}, "structure": {"cell": {"a": 2.998, "c": 8.955}, "sites": [["Pd", "1a", 0, 0, 0], ["Pd", "2g", 0, 0, 0.3324], ["Cu", "2h", 0.5, 0.5, 0.1628], ["Zn", "1d", 0.5, 0.5, 0.5]], "relaxed_in": "r²SCAN", "starting_structure": "a calculated one from the Alexandria database"}, "ground_state": {"method": "r²SCAN", "program": "dft", "energy_above_hull_meV_per_atom": 15, "magnetic_order": "none"}, "notes_on_the_results": {"notes": ["The free electrons' plasma energy is 5.83 eV (5.9 across c and 5.7 along c). The mean ε₁ first rises through zero at 5.11 eV, but with an ε₂ of 5.4 that is too damped to count as a plasmon. The mean ε has no plasmon up to 24 eV.", "Up to 8 eV, the mean ε₂ of the transitions between bands has a local peak of 35 at 1.2 eV. It is already over 1 at 0.3 eV, the lowest energy that is looked at, so no onset is given.", "At 633 nm, depending on the polarisation, it reflects 62% across c and 66% along c, a contrast of 4 points.", "The absorption of a small sphere of it in water has no strong, clear peak between 0.5 and 5 eV, but rises to 72 μm² per μm³ by 5 eV. The sphere's plasmon needs ε₁ near −3.5 and a small ε₂.", "From 4.83 eV to 5.29 eV, ε₁ is negative for one polarisation and positive for another. But to count as hyperbolic it has to be larger in size than ε₂ in both, and no such range is 0.05 eV wide. Within that stretch it comes nearest at 5.26 eV, where ε is −0.17 + 5.8i across c and 0.15 + 5.5i along c.", "The remaining notes are on the crystal's structure and ground state.", "The crystal lies 15 meV per atom above another structure of this formula, one built by analogy with a form of MgPd₃Cu₂, in space group P-3m1."]}, "run_times": {"this_property": ["r²SCAN single point with independent-particle optics (6 atoms, 726 k-points, 363-point k-mesh for the optics, 94 bands, k·p interpolation between the k-points): 65 s on 4 vCPUs (AMD EPYC)."]}}